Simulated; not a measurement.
{"step": "Cu(P(CH3)3)(Cp)* → Cu(cyclo[CCHCHCHCH])(P(CH3)3)* + H*", "abbreviations": {"Cp": "cyclopentadienyl, C5H5"}, "face": "θ-CuAl₂(001)", "about": "Part of a network of reactions for the thermal atomic layer deposition of CuAl2 on itself. The slab was cut from the crystal at rev-vdW-DF2's lattice (a = 6.044, c = 4.870 Å), and is 7.1 Å thick, with its lowest 55% of atoms held and Al outermost. In rev-vdW-DF2 it had the lowest surface energy of 29 endings of 9 low-index faces that aren't polar, each in its smallest cell, at chemical potentials midway between those of the film's equilibria with its two neighbouring solids. In rev-vdW-DF2's tests of this slab with Cl, CO and an adatom, a finer k-mesh than the energies' moved an energy of adsorption by up to 0.07 eV (5.8%), a wider cell (where the site was the same) by 0.02 eV (1.8%), and more held layers by 0.10 eV (8.0%), where the percentages are of those energies' mean size. The film is taken to be this form of the crystal, though it may grow in another, or be amorphous.", "method": "Plane-wave PAW DFT in our DFT code. rev-vdW-DF2 made the structures and vibrations, from starts that learned potentials proposed, and r²SCAN+rVV10, optB88-vdW and RPBE are single points on those structures. optB88-vdW is close kin to rev-vdW-DF2, so their agreement shows little, and RPBE has no dispersion, so it binds large fragments too weakly. A star marks what is adsorbed. Each fragment is alone in its cell on a clean face, where a film that grows is crowded and rough. Energies are electronic, with no zero-point energy unless they say so. The slab is Al80Cu30, with its lowest 60 atoms held, in a cell of 1.83 nm² by 27.5 Å, with a dipole correction. Its k-mesh is 2×2 shifted for structures and 3×3 for energies, which are extrapolated from a Gaussian smearing of 0.2 eV. Each energy had a search for lower electronic states. rev-vdW-DF2's also tested for a magnet, and the other methods have spin only where it found one. Wavenumbers are with the slab held still, so by the reduced mass the stretch of a bond to one of its atoms is too low, by up to about half where that atom is much the lighter. Reactants and products are each at their lowest found, and apart, from runs that aren't among those timed here. For a metal complex that any cycle doses, a whole silane, H2, O2, O3 and N2O, that is only among the forms in which it lands from the gas. Free molecules and solids were relaxed in rev-vdW-DF2 too, in cells and meshes of their own, and each method has one cutoff for them and the slab. Atoms count as bonded within 1.22 times the sum of their covalent radii plus 0.1 Å, and hollows of different stacking aren't told apart.", "search": "The learned potential PET-MAD began 18 scans and 40 guesses with the bonds half made, and refined the lowest, which it also tried at 24 other places. Another learned potential climbed from 32 copies of the lowest tops. DFT tried 4 of the lowest paths, and a lower one may exist. Moves between sites and conformers are taken to be faster than the step. One calculator jumped between all these structures, which is the likely cause of any warning on its trajectory's energy.", "known_errors": ["Against 15 barriers of small molecules on Ru, Rh, Ir and NiAl, derived from measurements (three are those of functionals that match molecular beams, one of them RPBE), the mean absolute error was 0.41 eV (46% of the mean size) in rev-vdW-DF2, 0.50 (55%) in r²SCAN+rVV10, 0.35 (39%) in optB88-vdW and 0.16 (18%) in RPBE. On average rev-vdW-DF2 put the 7 from the gas 0.56 eV (77%) too low, the 5 splittings on the surface 0.29 eV (31%) too low and the 3 recombinations 0.28 eV (22%) too high. In rev-vdW-DF2, 29 differences between them of over 0.2 eV (0.87 on average) were 58% off, and 86% had the right sign. So rev-vdW-DF2 missed our pass mark (0.2 eV and 25%, with differences under 50% off and 85% right in sign). RPBE met it. Trends between faces are barely tested. No measured case had a halogen, a precursor or a large ligand, or was on Mo or a silicide.", "In all 26 whole reactions that were checked against tabulated enthalpies (of metal halides, carbonyls and RuO₄), all four methods put the way from the gaseous precursor to the film too far uphill, by a mean 1.6 to 1.9 eV a molecule (47% to 57% of the mean size). Their spread doesn't show this error, and how it's shared among the steps is unknown.", "A random 162 steps were searched again on PET-MAD alone, about three times as hard and from another seed. In rev-vdW-DF2 its top was over 0.1 eV lower (about 14% of a typical barrier) in 24, and that much higher in 11. Only 10 of the lower ones were converged saddles that lead to the products, and those were at most 0.5 eV lower.", "As a test of the program alone, VASP made r²SCAN+rVV10 single points on the same structures for 1099 steps of smaller fragments without spin. Its barriers differed from our DFT code's by a mean 0.004 eV (0.6% of their mean size), and by at most 0.03."], "outcome": "The top is a saddle that was converged on DFT's forces, with a negative curvature along its mode. DFT relaxations from its two sides gave the structures before and after it. Those could stop at 0.05 eV/Å, so either may be a shelf and no true minimum.", "top_above_the_reactants_eV": {"rev-vdW-DF2": 1.05, "r²SCAN+rVV10": 0.99, "optB88-vdW": 1.09, "RPBE": 0.98, "range": "0.11 eV, 11% of their mean size (0.10 eV without RPBE)"}, "top_above_the_free_molecule_eV": {"rev-vdW-DF2": -0.72, "r²SCAN+rVV10": -0.79, "optB88-vdW": -0.85, "RPBE": 0.52, "range": "1.37 eV, 190% of their mean size (0.13 eV without RPBE)", "signs": "differ, but only by RPBE's"}, "reaction_energy_eV": {"rev-vdW-DF2": -0.37, "r²SCAN+rVV10": -0.52, "optB88-vdW": -0.36, "RPBE": -0.25, "range": "0.27 eV, 72% of their mean size (0.16 eV without RPBE)", "signs": "agree"}, "rates": {"about": "By transition-state theory, at kT/h over the highest in free energy of the top and the two sides, with no tunnelling, diffusion or count of equivalent paths. Where two fragments meet, a constant is per site, and is to be multiplied by both coverages. The adsorbate's atoms vibrate harmonically on a rigid slab, with imaginary modes and those under 50 cm⁻¹ raised to that, which understates the entropy of what is loosely bound.", "°C": [200, 300, 400], "forward": {"rev-vdW-DF2_zero_point_change_to_the_top_eV": -0.17, "rev-vdW-DF2_prefactor_over_the_top_at_300_°C_per_s": "8.7e+12", "log10_rate_constant_per_s": {"rev-vdW-DF2": [3.6, 5.3, 6.5], "r²SCAN+rVV10": [4.2, 5.8, 6.9], "optB88-vdW": [3.2, 4.9, 6.2], "RPBE": [4.3, 5.8, 6.9], "range": [1.1, 0.9, 0.7], "range_without_RPBE": [1.0, 0.9, 0.7]}}, "backward": {"rev-vdW-DF2_zero_point_change_to_the_top_eV": -0.05, "rev-vdW-DF2_prefactor_over_the_top_at_300_°C_per_s": "9.6e+12", "log10_rate_constant_per_s": {"rev-vdW-DF2": [-1.7, 0.9, 2.7], "r²SCAN+rVV10": [-2.7, 0.1, 2.0], "optB88-vdW": [-2.0, 0.6, 2.5], "RPBE": [0.3, 2.6, 4.1], "range": [3.0, 2.5, 2.1], "range_without_RPBE": [1.0, 0.8, 0.7]}}, "from_the_gas": {"about": "Of an ideal gas that is trapped at every collision, and then either leaves or takes this step, on 15 sites a nm².", "collisions_per_site_and_s_at_10_Pa": [5600.0, 5100.0, 4700.0], "log10_chance_per_collision": {"rev-vdW-DF2": [0.0, 0.0, 0.0], "r²SCAN+rVV10": [0.0, 0.0, 0.0], "optB88-vdW": [0.0, 0.0, 0.0], "RPBE": [-9.3, -8.5, -7.8], "range": [9.3, 8.5, 7.8], "range_without_RPBE": [0.0, 0.0, 0.0]}}}, "in_rev-vdW-DF2": {"apart": {"Cu(P(CH3)3)(Cp)*": "Cu to 3 Al; C to 1 Al", "Cu(cyclo[CCHCHCHCH])(P(CH3)3)*": "Cu to 4 Al and 1 Cu; C to 1 Al (×2)", "H*": "H to 1 Al"}, "along_the_path": {"before": {"eV_against_the_top_on_the_structures_mesh": -0.65, "parting_C17–H18_Å": 1.11, "bonded": "Cu to 3 Al; C to 1 Al"}, "top": {"eV_against_the_top_on_the_structures_mesh": 0.0, "parting_C17–H18_Å": 1.54, "bonded": "Cu to 3 Al; C to 1 Al; H to 2 Al"}, "after": {"eV_against_the_top_on_the_structures_mesh": -0.89, "parting_C17–H18_Å": 2.41, "bonded": "Cu to 3 Al; C to 1 Al (×2); H to 2 Al"}}, "at_the_top": {"bonds_to_the_slab_Å": {"Cu1–Al(s)": [2.44, 2.52, 2.52], "C17–Al(s)": [2.06], "H18–Al(s)": [1.83, 1.97]}, "own_bonds_Å": {"Cu1–P6": 2.25, "C2–P6": 1.83, "P6–C7": 1.83, "P6–C11": 1.83, "Cu1–C17": 2.08, "C15–C17": 1.46, "C17–C19": 1.46, "C19–C21": 1.39, "C15–C23": 1.39, "C21–C23": 1.43}, "bader_charge_e": -1.69, "bader_charges_e": {"Cu1": -0.46, "C2": -0.54, "P6": 1.56, "C7": -0.54, "C11": -0.54, "C15": -0.1, "C17": -0.68, "C19": -0.08, "C21": -0.06, "C23": -0.06}, "work_function_eV": {"clean": 4.06, "with_it": 3.66}, "largest_move_of_a_slab_atom_Å": 0.39, "wavenumbers_cm-1": "1157i 25 31 44 51 72 88 104 116 131 149 160 185 190 203 209 214 220 243 247 289 328 571 608 647 669 705 714 714 749 772 816 824 826 831 832 865 933 936 939 980 1029 1046 1113 1124 1163 1264 1265 1267 1286 1337 1385 1393 1401 1406 1409 1411 1424 1457 2930 2933 2937 3009 3011 3019 3023 3036 3039 3081 3091 3104 3117", "structure_Å": "Cu1 0.00 0.00 1.90; C2 -0.23 -2.62 4.12; H3 -1.26 -2.30 4.34; H4 -0.26 -3.31 3.26; H5 0.20 -3.13 4.99; P6 0.76 -1.14 3.68; C7 0.80 -0.18 5.24; H8 1.50 0.66 5.12; H9 1.12 -0.81 6.08; H10 -0.20 0.23 5.43; C11 2.45 -1.81 3.57; H12 2.52 -2.50 2.71; H13 3.17 -0.99 3.40; H14 2.73 -2.35 4.48; C15 -1.51 2.07 3.01; H16 -0.94 2.91 2.62; C17 -1.86 0.88 2.24; H18 -3.04 1.26 1.33; C19 -2.60 0.03 3.17; H20 -3.04 -0.94 2.91; C21 -2.71 0.69 4.39; H22 -3.22 0.31 5.27; C23 -2.03 1.94 4.29; H24 -1.93 2.67 5.09; Al(s) 0.40 -1.43 -0.03; Al(s) -1.70 0.74 0.19; Al(s) 1.25 1.21 0.07; Al(s) -4.41 1.63 -0.04"}}, "notes": ["Whatever has over nine atoms other than H is in a wider cell than the rest. Each energy is taken against its own cell's clean slab."], "run_times": ["a search for a fragment's poses with the learned potential PET-MAD (134 atoms): 1,659 s on 16 vCPUs (Intel Xeon).", "a search for a step's saddles with the learned potential PET-MAD (134 atoms): 1,511 s on 16 vCPUs (Intel Xeon).", "rev-vdW-DF2 search for a saddle and its ends in our DFT code, with the learned potential PET-MAD choosing the steps, 2 runs (134 atoms): 1,188 to 1,961 s each on 16 vCPUs (AMD EPYC).", "rev-vdW-DF2 relaxation of a slab in our DFT code (110 atoms): 31 s on 16 vCPUs (AMD EPYC).", "rev-vdW-DF2 single point on a slab in our DFT code, with a search for lower electronic states, 3 runs (110 to 134 atoms): 26 to 383 s each on 16 vCPUs (AMD EPYC, Intel Xeon).", "r²SCAN+rVV10 single point on a slab in our DFT code, with a search for lower electronic states, 2 runs (110 to 134 atoms): 165 to 214 s each on 16 vCPUs (AMD EPYC).", "optB88-vdW single point on a slab in our DFT code, with a search for lower electronic states, 2 runs (110 to 134 atoms): 61 to 99 s each on 16 vCPUs (AMD EPYC).", "RPBE single point on a slab in our DFT code, with a search for lower electronic states, 2 runs (110 to 134 atoms): 47 to 71 s each on 16 vCPUs (AMD EPYC).", "searches for saddles and their ends with a learned potential, and not DFT (134 atoms): 28 s on one shared H100.", "rev-vdW-DF2 force constants of an adsorbate by finite differences in our DFT code, 4 runs (134 atoms): 1,017 to 1,607 s each on 16 vCPUs (AMD EPYC, Intel Xeon)."]}